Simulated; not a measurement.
{"material": "amorphous Si₉₃Ti₇ oxide", "nominal_atomic_percent": {"O": 66.67, "Si": 31.0, "Ti": 2.33}, "how_its_cells_were_made": "The learned potential PET-MAD-S 1.6 cooled 6 melts of about 100 atoms (starting temperature 4300 to 4500 K) at 95 to 99 K/ps, with its pressure corrected to DFT's, to 45% of their starting temperature, and then to 300 K in a few ps. VASP, in r²SCAN+rVV10 without spin, then relaxed each glass's atoms and volume at 0 K. Springs kept the hot anions from pairing. So fast a quench leaves more disorder than a real glass has, and the composition may really crystallise or unmix.", "cell": "Number 1 of 6. One cell's values scatter about the glass's.", "atoms_in_the_cell": {"O": 66, "Si": 31, "Ti": 2}, "structure": {"method": "A learned potential's quench, last relaxed in r²SCAN+rVV10 by our DFT code.", "cubic_cell_side_angstrom": 11.554, "positions_angstrom": {"O": [[1.31, 5.28, 7.06], [9.19, 2.5, 4.23], [2.51, 9.27, 5.7], [0.62, 2.58, 10.72], [3.27, 4.26, 5.52], [7.03, 0.51, 10.57], [2.71, 8.27, 3.21], [6.16, 7.23, 11.26], [8.01, 0.04, 3.9], [8.74, 11.45, 0.92], [6.03, 4.62, 6.67], [2.71, 10.36, 10.66], [2.37, 4.36, 3.09], [6.66, 10.65, 8.38], [5.2, 8.9, 9.53], [0.2, 9.66, 9.91], [7.34, 1.58, 8.24], [0.77, 8.56, 1.19], [2.65, 6.75, 5.27], [5.83, 4.71, 11.18], [2.27, 0.11, 6.68], [5.19, 3.52, 1.7], [2.83, 0.02, 4.12], [10.27, 2.08, 1.07], [2.49, 1.87, 9.09], [3.83, 5.9, 7.45], [2.15, 9.41, 8.27], [4.72, 9.3, 0.48], [0.26, 0.2, 5.04], [10.13, 4.12, 11.06], [1.64, 6.26, 1.22], [10.84, 4.15, 5.93], [3.15, 4.46, 0.5], [6.83, 6.7, 5.18], [9.27, 2.4, 6.82], [4.24, 0.32, 0.89], [6.17, 8.32, 7.14], [1.83, 2.27, 4.97], [9.87, 9.98, 4.71], [0.05, 0.61, 9.17], [11.26, 11.42, 0.18], [5.93, 5.87, 8.93], [11.13, 6.73, 11.07], [10.61, 5.24, 8.45], [8.47, 11.36, 6.47], [2.03, 1.76, 2.04], [10.6, 0.09, 2.75], [4.47, 3.58, 8.5], [6.03, 4.45, 4.06], [7.31, 9.32, 5.04], [7.28, 9.57, 11.18], [0.57, 9.67, 3.49], [8.18, 5.89, 10.27], [1.91, 7.82, 10.51], [4.17, 2.49, 3.76], [2.55, 10.37, 1.73], [9.37, 10.85, 10.02], [8.33, 4.6, 5.46], [6.75, 2.11, 3.04], [0.52, 3.99, 1.32], [0.38, 3.0, 8.07], [7.07, 1.8, 5.59], [4.9, 0.97, 8.96], [4.39, 10.2, 7.29], [4.82, 8.32, 4.82], [4.37, 2.57, 10.88]], "Si": [[10.98, 11.04, 10.18], [0.88, 2.01, 9.24], [5.07, 4.97, 7.92], [11.09, 10.77, 4.0], [2.72, 5.55, 6.33], [9.44, 3.43, 5.57], [1.63, 9.18, 2.41], [0.95, 7.29, 0.19], [1.94, 4.71, 1.55], [1.78, 9.3, 9.83], [5.86, 8.78, 11.01], [3.61, 10.48, 0.46], [6.8, 5.1, 5.35], [8.05, 1.34, 6.83], [2.81, 3.35, 4.28], [4.02, 2.27, 9.34], [4.63, 3.85, 0.25], [3.2, 8.16, 4.75], [11.18, 3.16, 0.29], [1.81, 0.65, 5.2], [5.57, 3.19, 3.19], [6.44, 0.55, 9.07], [5.59, 9.49, 8.08], [2.8, 10.16, 7.0], [8.39, 10.52, 5.07], [7.81, 1.62, 4.13], [6.56, 5.91, 10.41], [8.11, 10.96, 11.07], [10.22, 0.48, 1.25], [6.27, 8.17, 5.52], [11.54, 4.41, 7.39]], "Ti": [[9.99, 5.62, 10.14], [3.27, 0.79, 2.47]]}}, "density": {"method": "The volume that VASP's r²SCAN+rVV10 gave after the learned potential's quench.", "known_error": "It was 4% from the measured density (root mean square) in 45 oxide glasses and dense films.", "g_per_cm3": 2.18}, "thermal_conductivity": {"method": "Calculated by the harmonic theory of Allen and Feldman, in r²SCAN+rVV10 without spin, by our plane-wave PAW DFT code. That relaxed the cell's atoms again at its volume, to 0.003 eV/Å, and found its force constants by perturbation theory, at 500 eV and Γ. They were interpolated to 4×4×4 wavevectors, with the long-ranged forces of the Born charges. A mode's diffusivity sums its couplings to the others by the heat flux, and we gave that sum's delta function a Gaussian's standard deviation of 1.5 meV, which is four spacings of the lower half of the modes. The modes have Bose–Einstein statistics, and the structure is frozen at every temperature. Anharmonicity, the long free paths of sound waves, any electrons' heat and a film's interfaces are left out.", "known_error": "It usually reads low, and it failed its check on films. For about 55 bulk oxide glasses at room temperature, it gave a median 0.8 of the measured value, and 0.65 to 1.1 for eight in ten. About a quarter of those were measured as diffusivities, which we multiplied by our own heat capacities. For 19 oxide and nitride films the median was 0.8 too, but that range was 0.5 to 1.6, and it predicted the changes between one laboratory's films no better than assuming none. In–Zn and In–Ga–Zn oxides read 0.45 to 0.75, and no oxide of Hf or Zr could be checked. Other temperatures are nearly unchecked, and the cold values can be much lower still, as Si₃N₄'s was at 100 K.", "at_300_k_w_per_m_k": 0.863, "along_x_y_and_z_at_300_k_w_per_m_k": [0.934, 0.864, 0.79], "by_temperature_w_per_m_k": {"100 K": 0.439, "150 K": 0.605, "200 K": 0.719, "250 K": 0.801, "300 K": 0.863, "400 K": 0.947, "500 K": 0.999, "600 K": 1.03}}, "dielectric_response": {"method": "Perturbation theory in r²SCAN+rVV10 by our DFT code, on a shifted 2×2×2 mesh, with the ions' part from the harmonic modes at Γ. One soft mode can dominate that part in a cell.", "known_error": "These weren't themselves checked against measurements. In 356 oxide cells both constants were a median 2% above those of a method in VASP, whose static constant erred by about 25% against measured oxides. That one was 1.6 to 1.8 times too high for five of nine films with much La or Zr, and only 0.4 to 0.6 of the four highest measured constants, those of Nb₂O₅, SrTa₂O₆, LaLuO₃ and a bismuth borate.", "electronic_dielectric_constant": 2.16, "static_dielectric_constant": 3.93, "mean_born_charges_e": {"O": -1.63, "Si": 3.25, "Ti": 3.34}}, "run_times": ["r²SCAN+rVV10 relaxation, perturbation theory with a field and Allen–Feldman sums in our DFT code (99 atoms): 491 s on 16 vCPUs (AMD EPYC)."]}